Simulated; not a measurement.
{"formula": "BaGe2F6", "space_group": "C2/c", "property": "band gap under pressure", "method": {"name": "r²SCAN, from cells of slightly less and more volume with the shape and atoms relaxed, at 0 K", "program": "dft", "known_error": "In our tests of r²SCAN on nine mostly stiff crystals without moments, the gap's dE/d ln V was on average 1.0 eV from the measured one and its dE/dP 7 meV per GPa, though a soft crystal's error per GPa can be many times that."}, "notes": ["The remaining notes are on the crystal's structure and ground state.", "The gap of a halide in r²SCAN is typically 25 to 35% too narrow, by our tests."], "caution": "Some of these results are doubtful; see the notes after them.", "structure": {"cell": {"a": 11.579, "b": 8.097, "c": 8.505, "beta": 126.75}, "sites": [["Ba", "4e", 0, 0.1492, 0.25], ["Ge", "8f", 0.1665, 0.3982, 0.7481], ["F", "8f", 0.1075, 0.3884, 0.1582], ["F", "8f", 0.141, 0.031, 0.0837], ["F", "8f", 0.1976, 0.3661, 0.5592]], "relaxed_in": "r²SCAN", "starting_structure": "a calculated one from the Alexandria database"}, "values": {"gap_slope_with_pressure_meV_per_GPa": -22.3, "gap_slope_with_log_volume_eV": 0.54, "least_direct_gap_slope_with_log_volume_eV": 1.56, "hydrostatic_bulk_modulus_GPa": 24.2}, "ground_state": {"method": "r²SCAN", "program": "dft", "energy_above_hull_meV_per_atom": 60, "band_gap_eV": 5.0, "magnetic_order": "none"}, "notes_on_the_results": {"notes": ["With 2% less and more volume (steps of 0.02 in ln V), and the shape and atoms relaxed, the pressure changes by +0.49 and −0.47 GPa, which is a bulk modulus of 24.2 GPa. Each 1% of volume changes a by 0.19%, b by 0.80% and c by −0.06%, and the angles too.", "The r²SCAN gap changes by −8 meV when squeezed and by +14 meV when stretched, so dE/d ln V is 0.54 eV and dE/dP is −22.3 meV per GPa. The two sides differ, so that slope is rough.", "The least direct gap changes by −29 meV when squeezed and by +33 meV when stretched, so its dE/d ln V is 1.56 eV and its dE/dP is −64.5 meV per GPa.", "A slope of under 1 eV in the volume is within the method's error, so even its sign is unsure."]}, "run_times": {"this_property": ["r²SCAN relaxation in a fixed cell, 9 runs (18 atoms, 120 k-points): from 13 s (2 steps) to 23 s (5 steps) on 16 vCPUs (AMD EPYC), summing to 2.7 min.", "r²SCAN single point with band energies (18 atoms, 32 k-points, bands at 27 k-points): 20 s on 4 vCPUs (AMD EPYC).", "r²SCAN single point with band energies, 2 runs (18 atoms, 32 k-points, bands at 50 k-points): 9 to 13 s each on 16 vCPUs (AMD EPYC).", "Together these used 51 vCPU-minutes."]}}